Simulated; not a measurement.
{"material": "amorphous Sn₄₀Zn₃₆In₂₄ oxide", "nominal_atomic_percent": {"In": 9.52, "O": 60.32, "Sn": 15.87, "Zn": 14.29}, "how_its_cells_were_made": "The learned potential PET-MAD-S 1.6 cooled 6 melts of about 101 atoms (starting temperature 3500 to 4000 K) at 77 to 87 K/ps, with its pressure corrected to DFT's, to 45% of their starting temperature, and then to 300 K in a few ps. VASP, in r²SCAN+rVV10 without spin, then relaxed each glass's atoms and volume at 0 K. Springs kept the hot anions from pairing. So fast a quench leaves more disorder than a real glass has, and the composition may really crystallise or unmix.", "cell": "Number 2 of 6. One cell's values scatter about the glass's.", "atoms_in_the_cell": {"In": 10, "O": 62, "Sn": 16, "Zn": 15}, "structure": {"method": "A learned potential's quench, last relaxed in r²SCAN+rVV10 by our DFT code.", "cubic_cell_side_angstrom": 10.815, "positions_angstrom": {"In": [[0.26, 6.07, 5.71], [7.91, 7.87, 1.17], [3.52, 4.59, 0.62], [1.19, 4.36, 8.57], [4.4, 10.45, 10.02], [7.93, 7.35, 4.3], [2.83, 3.32, 5.22], [0.74, 3.79, 2.64], [9.05, 4.67, 0.23], [2.38, 8.12, 7.28]], "O": [[6.68, 7.54, 6.05], [7.92, 2.18, 5.69], [0.45, 2.27, 8.85], [10.44, 0.12, 4.83], [5.21, 1.78, 6.96], [4.4, 7.1, 7.14], [3.43, 9.49, 6.0], [8.01, 3.13, 1.33], [5.33, 7.23, 9.74], [3.08, 0.97, 0.89], [0.74, 10.65, 0.19], [1.57, 4.8, 4.48], [10.09, 5.16, 1.93], [10.11, 2.77, 3.77], [0.17, 10.57, 7.96], [8.39, 8.64, 8.54], [4.7, 2.17, 4.49], [7.35, 5.84, 1.07], [7.41, 6.21, 8.7], [1.51, 10.01, 3.22], [2.92, 0.87, 8.9], [2.99, 8.93, 9.18], [5.46, 1.44, 9.59], [5.87, 9.76, 8.51], [10.21, 5.09, 9.28], [2.45, 1.23, 5.75], [1.59, 8.01, 0.66], [2.24, 2.33, 3.27], [9.61, 7.16, 0.18], [7.93, 3.72, 9.41], [9.33, 5.79, 4.46], [0.08, 2.5, 1.05], [6.36, 10.65, 5.5], [7.0, 9.53, 0.46], [1.85, 5.32, 1.7], [5.65, 3.94, 0.29], [1.83, 6.0, 7.13], [2.65, 3.41, 7.36], [4.37, 3.79, 2.46], [9.55, 8.17, 2.63], [7.34, 4.62, 6.27], [2.81, 5.8, 9.72], [4.18, 10.67, 3.49], [5.89, 1.3, 1.52], [10.07, 4.07, 6.58], [0.48, 8.1, 8.45], [7.09, 3.59, 3.8], [4.57, 4.6, 5.58], [0.64, 8.38, 5.85], [6.23, 6.1, 3.66], [3.85, 7.39, 4.02], [8.3, 1.04, 9.9], [4.29, 6.45, 1.34], [6.76, 8.58, 2.92], [0.99, 7.3, 3.5], [8.33, 0.41, 3.05], [4.05, 9.17, 0.89], [8.93, 8.98, 5.22], [5.07, 4.24, 8.47], [9.53, 6.73, 7.08], [2.62, 3.24, 10.12], [8.58, 0.1, 7.11]], "Sn": [[6.09, 3.18, 5.6], [8.88, 3.86, 4.88], [4.4, 0.35, 5.47], [0.23, 6.9, 1.64], [8.36, 0.29, 5.04], [6.31, 4.54, 2.23], [6.9, 2.3, 10.68], [6.35, 7.83, 8.08], [9.87, 9.02, 7.15], [3.46, 7.51, 10.59], [4.13, 1.69, 2.49], [8.64, 4.91, 7.81], [10.73, 9.05, 4.03], [5.12, 6.52, 5.32], [1.41, 1.66, 10.6], [4.06, 2.54, 8.6]], "Zn": [[1.54, 1.0, 7.45], [3.69, 5.44, 7.88], [0.99, 9.43, 9.65], [6.65, 0.35, 7.44], [2.18, 9.91, 1.39], [6.09, 5.35, 9.83], [5.08, 7.89, 2.34], [2.6, 6.11, 3.31], [1.17, 1.0, 4.16], [7.78, 10.06, 9.67], [2.99, 9.13, 4.12], [9.28, 1.85, 2.18], [9.82, 7.09, 9.13], [9.65, 1.19, 8.49], [6.75, 10.48, 2.17]]}}, "density": {"method": "The volume that VASP's r²SCAN+rVV10 gave after the learned potential's quench.", "known_error": "It was 4% from the measured density (root mean square) in 45 oxide glasses and dense films.", "g_per_cm3": 6.59}, "thermal_conductivity": {"method": "Calculated by the harmonic theory of Allen and Feldman, in r²SCAN+rVV10 without spin, by our plane-wave PAW DFT code. That relaxed the cell's atoms again at its volume, to 0.003 eV/Å, and found its force constants by perturbation theory, at 500 eV and Γ. They were interpolated to 4×4×4 wavevectors, with the long-ranged forces of the Born charges. A mode's diffusivity sums its couplings to the others by the heat flux, and we gave that sum's delta function a Gaussian's standard deviation of 0.99 meV, which is four spacings of the lower half of the modes. The modes have Bose–Einstein statistics, and the structure is frozen at every temperature. Anharmonicity, the long free paths of sound waves, any electrons' heat and a film's interfaces are left out.", "known_error": "It usually reads low, and it failed its check on films. For about 55 bulk oxide glasses at room temperature, it gave a median 0.8 of the measured value, and 0.65 to 1.1 for eight in ten. About a quarter of those were measured as diffusivities, which we multiplied by our own heat capacities. For 19 oxide and nitride films the median was 0.8 too, but that range was 0.5 to 1.6, and it predicted the changes between one laboratory's films no better than assuming none. In–Zn and In–Ga–Zn oxides read 0.45 to 0.75, and no oxide of Hf or Zr could be checked. Other temperatures are nearly unchecked, and the cold values can be much lower still, as Si₃N₄'s was at 100 K.", "at_300_k_w_per_m_k": 0.858, "along_x_y_and_z_at_300_k_w_per_m_k": [0.836, 0.9, 0.838], "by_temperature_w_per_m_k": {"100 K": 0.458, "150 K": 0.616, "200 K": 0.727, "250 K": 0.804, "300 K": 0.858, "400 K": 0.922, "500 K": 0.957, "600 K": 0.978}}, "dielectric_response": {"method": "Perturbation theory in r²SCAN+rVV10 by our DFT code, on a shifted 2×2×2 mesh, with the ions' part from the harmonic modes at Γ. One soft mode can dominate that part in a cell.", "known_error": "These weren't themselves checked against measurements. In 356 oxide cells both constants were a median 2% above those of a method in VASP, whose static constant erred by about 25% against measured oxides. That one was 1.6 to 1.8 times too high for five of nine films with much La or Zr, and only 0.4 to 0.6 of the four highest measured constants, those of Nb₂O₅, SrTa₂O₆, LaLuO₃ and a bismuth borate.", "electronic_dielectric_constant": 4.44, "static_dielectric_constant": 16.3, "mean_born_charges_e": {"In": 3.37, "O": -2.12, "Sn": 4.07, "Zn": 2.16}}, "run_times": ["r²SCAN+rVV10 relaxation, perturbation theory with a field and Allen–Feldman sums in our DFT code (103 atoms): 697 s on 16 vCPUs (AMD EPYC)."]}